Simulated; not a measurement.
{"defect": "a dangling bond on Si, backed by three C", "passivant": "NH₂", "place": "0.7 Å into the 4H-SiC from interface 1, the Si face, (0001), of 4H-SiC under nitrided SiO₂", "stack": "nitrided SiO₂ on the polar faces of 4H-SiC", "series": ["one dangling bond's passivants (at H183, a dangling bond on Si, backed by three C) in a stack of nitrided SiO₂ on the polar faces of 4H-SiC, by the passivant"], "model": "The clean cell has 283 atoms and is 11.1 × 11.1 Å in the plane. It repeats 15 Å of 4H-SiC and 12 Å of amorphous SiO₂, with no vacuum. In the plane the 4H-SiC has r²SCAN's lattice constant (a = 3.078 Å). The film is one small, fully bonded network of about 2.3 g/cm³, which stands in for the glass. It has five N atoms near interface 1, but its band edges and permittivity are taken as the pure oxide's. Interface 1 has six Si–O and five Si–N bonds to the film, with one C adatom on three Si. Interface 2 has three C–Si and three C–O bonds to the film, with eight threefold N atoms in place of C. The cell is one of 48 networks that were annealed by switching bonds under a model of springs, with three H atoms on chosen sorts of site. The learned potential PET-MAD relaxed the lowest, and r²SCAN chose among eight for a low energy, a clean gap, a small field in the channel and a usual density. The cell was aged until 47 anneals and pushes with PET-MAD proposed nothing that r²SCAN put 0.01 eV lower. r²SCAN then relaxed its atoms and its period. A real interface has many local structures, and this is only one.", "method": "Plane-wave PAW DFT in our DFT code, with waves that fade out about a cutoff of 510 eV and end at 561, the one k-point (¼, ¼, ¼) and 0.01 eV of Gaussian smearing. The meta-GGA r²SCAN and the screened hybrid HSE06 each relaxed all the atoms, at a fixed lattice. The learned potential PET-MAD, which knows no charge, relaxed 12 starts of the bare defect and 62 with the passivant, and proposed their forms. Rough neutral single points, and then the relaxed states' orbitals, suggested which charges could be stable with the Fermi level between about -1.6 and 4.7 eV on HSE06's scale below. No charge past ±4 was tried, nor past ±2 in a cell that differs from the clean one only by an O atom or an added H. r²SCAN relaxed the likeliest forms, and any that were built by rule, with the charge +1, 0 or −1 when bare and +2, +1 or 0 with the passivant. In each charge that the passivated one held, it also relaxed any new form among the lowest two that another learned potential found from those forms and 32 or more distortions. For the passivated defect that search had two rounds, whose starts and forms are counted together, repeats included. The second had more and other distortions, and handed up to twice as many forms to r²SCAN. HSE06 relaxed the lowest of them, and further starts. Each charge's lowest state was then solved again with a free spin and a search for lower electronic states. A charge counts only if it stays at the defect, and its periodic images are removed by this study's own solution of Komsa and Pasquarello's model for layered dielectrics. The single points are only of the charges that HSE06 holds. So small a cell can't show a shallow level. A layer's band edges are calculated apart, in the same functional on a k-mesh, and lined up by the potential at its inner atoms. They are the bulk material's, and lack a thin layer's confinement, though a monolayer's are those of the lone sheet. A crystal's have r²SCAN's shift from spin–orbit coupling, which nothing else has, and a glass's lie in the tails of its bands. No energy has vibrations or temperature.", "known_errors": "Against 10 measured activation energies of H₂'s reaction with dangling bonds and of the H's loss, with zero-point terms, HSE06 was 0.35 eV off on average (16% of their size). That missed our marks, but beat predicting no change between like cases. The others' mean misses were: HISS 0.36 eV (17%), r²SCAN 0.39 eV (18%). At the Si and Ge of a channel, its barriers counted from H₂ in the gas were on average 0.33 eV too low (21%), and its energies to free an H atom 0.48 eV too high (18%). Some of the measured barriers count from H₂ dissolved in the oxide, which could move that first error by 0.1 eV (6%) either way. Those are all in Si, SiGe, SiC or SiO₂, and no other material's, passivant's or step's energy was checked. r²SCAN's anharmonic X–H stretches were on average 2.6% from 12 measured ones, some of them on free surfaces. That failed our check, as it did no better between like cases than predicting no change. Against 10 measured levels of dangling bonds at Si and SiC under SiO₂, HSE06 was 0.58 eV off on average (28% of the gap). That failed our check, as it did no better between like cases than predicting no change. On Si its +1/0 levels were on average 0.31 eV too low (28%), and its 0/−1 levels 0.13 eV too high (12%). On SiC those of a C adatom over a second-layer C, which may not be the measured centre, were 2.01 eV too high (62%). On the hollow site, which was tried afterwards, its +1/0 level was 0.43 eV too low (13%), and its 0/−1 level 0.92 eV too high (28%). Against 46 measured levels of main-group defects in bulk crystals, placed in the middle of such stacks' channels, HSE06 gave a value for 43, and was 0.13 eV off on average (7% of the gap). That missed our marks, but beat predicting no change between like cases. Against 24 measured levels of transition metals placed likewise, HSE06 was 0.18 eV off on average (13% of the gap). That passed our check. Against 9 measured levels in insulators, which are less surely assigned, HSE06 gave a value for 7, and was 0.54 eV off on average (8% of the insulator's calculated gap), mostly too low. That missed our marks, but beat predicting no change between like cases. Against 36 measured valence offsets at insulators, HSE06 was 0.73 eV off on average (36% of their size), mostly too low. That missed our marks, but beat predicting no change between like cases. HSE06's isotropic hyperfine couplings were a median of 22% from 9 measured ones. That missed our marks, but beat predicting no change between like cases. A 4×4 k-mesh moved r²SCAN's formation energies of seven defects by up to 0.03 eV (about 1%) in a stack on Si that is 12 Å wide, and a Si vacancy's by 0.18 eV (about 5%) in one of 11 Å. The search for forms had one round unless the method says two, and it can miss a lower one, above all in a glass. After one round, a harder search put some charge over 0.1 eV lower in r²SCAN in 18 of 70 random defects, by 0.55 eV on average (19% of those formation energies) and up to 1.3. After two, a third round did so in 8 of 50 others, by 0.47 eV on average (23% of those formation energies) and up to 1.0. A state with fewer than two unpaired electrons had our DFT code's light search for lower electronic states, and its standard one lowered none of 180 such states. In 139 defects, VASP's r²SCAN levels on the same structures differed by 0.02 eV on average (0.8% of the first layer's HSE06 gap). In 73 cases drawn at random, a wider search from another seed found a passivated form over 0.1 eV lower in r²SCAN for 21, by up to 3.44 eV (74% of its binding energy). In 69 cases, VASP's r²SCAN binding energy on the same structures differed by 0.03 eV on average (0.5%).", "notes": ["The stack was built round an H atom at this site, so a larger passivant may have less room than one that was there as the insulator grew.", "In each charge the search preferred forms in which the passivant stays as a cap on that atom. One with other bonds can be lower.", "In HSE06 the passivant isn't only a cap, as it also bonds to other atoms: in charge +2 and +1, C161. Such a charge's energies aren't those of one bond.", "With the passivant: In HSE06's charge +2 and +1 the defect's rebonding has left Si146 short of a bond, about 3 Å away and 3.4 Å into the 4H-SiC from interface 1, the Si face, (0001), of 4H-SiC under nitrided SiO₂. In charge +1 an unpaired electron is centred there. A carrier on such an atom counts as staying at the defect, but the place given and the model of the images don't follow it there. ", "With the passivant: The defect may have further levels in its own layer's wider gap, since a charge whose orbital lies in the bands of 4H-SiC can't be kept on it here.", "With the passivant: In charge +2 it lies 0.5 Å into the amorphous SiO₂ from interface 1, the Si face, (0001), of 4H-SiC under nitrided SiO₂.", "With the passivant: In charge +1 it lies 0.6 Å into the amorphous SiO₂ from interface 1, the Si face, (0001), of 4H-SiC under nitrided SiO₂.", "With the passivant: In charge 0 it lies 0.8 Å into the amorphous SiO₂ from interface 1, the Si face, (0001), of 4H-SiC under nitrided SiO₂.", "With the passivant: At a level outside the gap of 4H-SiC, one of the two charges would in time give its carrier to those bands. It stays at the defect here, since this thin cell's gap is wider or its own atoms hold it."], "conventions": "Edges, levels and orbitals count from each functional's own valence edge of 4H-SiC, where that layer comes nearest to the bare defect. A built-in field makes that edge vary with depth, which moves any energy that changes the charge. A binding energy is what it takes to remove the passivant, and a reaction energy is negative where passivation gives energy off. An energy at an edge or at mid-gap has the Fermi level there in 4H-SiC, and each defect in its lowest held charge. Atoms keep their numbers in the clean stack, added ones follow those, and z runs across the layers. Each near atom is at its periodic image nearest the defect, so a bond may cross the cell's edge. An IAO charge is an atom's charge in our DFT code's intrinsic atomic orbitals.", "band_edges_eV": {"HSE06": {"4H-SiC": {"valence": 0.0, "conduction": 3.13}, "amorphous SiO₂": {"valence": -2.55, "conduction": 4.92}}, "HISS": {"4H-SiC": {"valence": 0.0, "conduction": 3.67}, "amorphous SiO₂": {"valence": -2.93, "conduction": 5.61}}, "TASK": {"4H-SiC": {"valence": 0.0, "conduction": 2.96}, "amorphous SiO₂": {"valence": -2.38, "conduction": 6.11}}, "r²SCAN": {"4H-SiC": {"valence": 0.0, "conduction": 2.6}, "amorphous SiO₂": {"valence": -2.12, "conduction": 4.25}}, "G₀W₀ from HSE06, in the bulk crystal, on HSE06's scale, with no like correction to the defect's levels": {"known_error": "G₀W₀'s edges aren't shown to be better than the hybrids'. It has no vertex terms or vibrations, its gap of Si is 1.41 eV, or 26% over the 1.12 measured at room temperature, and a start from r²SCAN made seven crystals' gaps 6 to 15% narrower.", "4H-SiC": {"valence": -0.68, "conduction": 3.01}}}, "binding_energy_eV": {"against a free NH₂ radical": {"with both in charge +1": {"HSE06": 0.38, "HISS": 0.36}, "with both in charge 0": {"HSE06": 4.43, "HISS": 4.56, "r²SCAN": 4.52}, "at the valence edge": {"HSE06": 2.9, "HISS": 2.74, "r²SCAN": 3.46}, "at mid-gap": {"HSE06": 4.43, "HISS": 4.56, "r²SCAN": 4.52}, "at the conduction edge": {"HSE06": 4.13, "HISS": 4.2, "r²SCAN": 4.36}}}, "reaction_energy_at_mid-gap_eV": {"exchanging atoms with N₂ molecules and H₂ molecules": {"HSE06": -2.95, "HISS": -3.21, "r²SCAN": -3.04}, "from NH₃, giving off 1/2 H₂": {"HSE06": -1.84, "HISS": -1.98, "r²SCAN": -2.05}}, "effect on the gap of 4H-SiC": {"bare, it has a deep level in the gap; with the passivant, it is neutral across the gap": ["HSE06", "HISS", "TASK", "r²SCAN"]}, "lowest_held_charges_as_the_Fermi_level_rises_through_that_gap": {"bare": {"HSE06": ["+1", "0", "−1"], "HISS": ["+1", "0", "−1"], "TASK": ["+1", "0", "−1"], "r²SCAN": ["+1", "0", "−1"]}, "passivated": {"HSE06": ["0"], "HISS": ["0"], "TASK": ["0"], "r²SCAN": ["0"]}}, "charge_transition_levels_eV": {"bare": {"+1/0": {"HSE06": 1.54, "HISS": 1.82, "TASK": 1.16, "r²SCAN": 1.07}, "0/−1": {"HSE06": 2.83, "HISS": 3.31, "TASK": 2.61, "r²SCAN": 2.44}}, "passivated": {"+2/+1, which are never the lowest together in HSE06": {"HSE06": 1.64, "HISS": 2.0, "TASK": 1.35}, "+2/0": {"HSE06": -0.44, "HISS": -0.19, "TASK": -1.14, "r²SCAN": -0.9}, "+1/0, which are never the lowest together in HSE06": {"HSE06": -2.52, "HISS": -2.38, "TASK": -3.64}}}, "agreement_of_the_functionals": {"spread_of_the_binding_energy_at_mid-gap": "0.13 eV, or 3% of HSE06's binding energy", "all_give_the_reaction_with_the_elements_one_sign": true}, "bare_at_mid-gap_in_HSE06": [{"charge": "0", "net_spin_moment_mu_B": 1, "atoms": [{"atom": "Si177", "bonds_angstrom": {"C163": 1.895, "C161": 1.901, "C164": 1.902}, "bond_angles_degrees": [109.5, 110.6, 111.8], "iao_charge": 0.75, "iao_charge_in_the_clean_stack": 0.9}], "largest_move_of_a_host_atom_angstrom": {"within 5 Å": 0.02, "beyond": 0.01}, "hirshfeld_spins": {"Si177": 0.59}, "hyperfine_couplings_MHz": [{"atom": "Si177", "isotope": "Si-29", "isotropic": -592.8, "principal_values": [-737.1, -521.0, -520.4]}, {"atom": "C161", "isotope": "C-13", "isotropic": 28.4, "principal_values": [23.0, 23.3, 39.0]}, {"atom": "Si146", "isotope": "Si-29", "isotropic": -29.5, "principal_values": [-34.9, -27.2, -26.3]}, {"atom": "Si149", "isotope": "Si-29", "isotropic": -29.6, "principal_values": [-34.9, -27.3, -26.6]}], "localised_orbitals": [{"eV": 0.98, "spin": "up", "filling": 1.0, "share_on_the_near_atoms": 0.86, "largest_shares": {"Si177": 0.51, "C161": 0.08}}, {"eV": 3.31, "spin": "down", "filling": 0.0, "share_on_the_near_atoms": 0.78, "largest_shares": {"Si177": 0.43}}], "included_correction_for_periodic_images_eV": 0.0}], "passivated_in_HSE06": [{"charge": "+2", "net_spin_moment_mu_B": 0, "atoms": [{"atom": "N284", "bonds_angstrom": {"H286": 1.018, "H285": 1.023, "C161": 1.563, "Si177": 1.797}, "bond_angles_degrees": [68.1, 109.0, 112.4, 114.2, 121.7, 124.0], "iao_charge": -0.53}, {"atom": "H285", "bonds_angstrom": {"N284": 1.023}, "iao_charge": 0.35}, {"atom": "H286", "bonds_angstrom": {"N284": 1.018}, "iao_charge": 0.34}, {"atom": "Si177", "bonds_angstrom": {"N284": 1.797, "C163": 1.819, "C164": 1.829, "C161": 1.891}, "bond_angles_degrees": [50.1, 114.2, 117.5, 118.9, 119.3, 119.4], "iao_charge": 1.18, "iao_charge_in_the_clean_stack": 0.9}, {"atom": "Si146", "bonds_angstrom": {"C130": 1.807, "C132": 1.809, "C128": 1.809}, "bond_angles_degrees": [118.6, 118.9, 119.2], "iao_charge": 1.15, "iao_charge_in_the_clean_stack": 1.05}, {"atom": "C161", "bonds_angstrom": {"N284": 1.563, "Si177": 1.891, "Si174": 1.904, "Si173": 1.925}, "bond_angles_degrees": [61.9, 106.1, 107.1, 119.2, 119.3, 121.1], "iao_charge": -0.73, "iao_charge_in_the_clean_stack": -1.06}], "new_bonds_angstrom": {"C161–N284": 1.56, "Si177–N284": 1.8, "N284–H285": 1.02, "N284–H286": 1.02}, "broken_bonds_angstrom": {"Si146–C161": 3.01}, "largest_move_of_a_host_atom_angstrom": {"within 5 Å": 0.63, "beyond": 0.1}, "included_correction_for_periodic_images_eV": 0.24}, {"charge": "+1", "net_spin_moment_mu_B": 1, "atoms": [{"atom": "N284", "bonds_angstrom": {"H286": 1.015, "H285": 1.02, "C161": 1.596, "Si177": 1.834}, "bond_angles_degrees": [64.1, 109.9, 113.3, 114.1, 121.3, 124.7], "iao_charge": -0.56}, {"atom": "H285", "bonds_angstrom": {"N284": 1.02}, "iao_charge": 0.34}, {"atom": "H286", "bonds_angstrom": {"N284": 1.015}, "iao_charge": 0.33}, {"atom": "Si177", "bonds_angstrom": {"C161": 1.831, "C163": 1.833, "N284": 1.834, "C164": 1.843}, "bond_angles_degrees": [51.6, 115.0, 115.0, 119.9, 120.0, 120.3], "iao_charge": 1.18, "iao_charge_in_the_clean_stack": 0.9}, {"atom": "Si146", "bonds_angstrom": {"C128": 1.857, "C132": 1.867, "C130": 1.869}, "bond_angles_degrees": [112.3, 113.4, 114.2], "iao_charge": 0.78, "iao_charge_in_the_clean_stack": 1.05}, {"atom": "C161", "bonds_angstrom": {"N284": 1.596, "Si177": 1.831, "Si174": 1.897, "Si173": 1.919}, "bond_angles_degrees": [64.3, 109.8, 110.6, 117.1, 118.9, 121.4], "iao_charge": -0.73, "iao_charge_in_the_clean_stack": -1.06}], "new_bonds_angstrom": {"C161–N284": 1.6, "Si177–N284": 1.83, "N284–H285": 1.02, "N284–H286": 1.01}, "broken_bonds_angstrom": {"Si146–C161": 2.88}, "largest_move_of_a_host_atom_angstrom": {"within 5 Å": 0.78, "beyond": 0.15}, "hirshfeld_spins": {"Si146": 0.38, "C161": 0.07, "N284": 0.07}, "hyperfine_couplings_MHz": [{"atom": "Si146", "isotope": "Si-29", "isotropic": -323.9, "principal_values": [-446.2, -263.1, -262.3]}, {"atom": "C161", "isotope": "C-13", "isotropic": 192.8, "principal_values": [186.0, 191.4, 201.1]}, {"atom": "N284", "isotope": "N-14", "isotropic": 53.6, "principal_values": [49.6, 50.2, 61.0]}, {"atom": "C128", "isotope": "C-13", "isotropic": 27.1, "principal_values": [21.7, 22.1, 37.6]}], "localised_orbitals": [{"eV": 2.49, "spin": "down", "filling": 0.0, "share_on_the_near_atoms": 0.29, "largest_shares": {"Si146": 0.28, "C161": 0.09, "N284": 0.05, "C128": 0.05}}], "included_correction_for_periodic_images_eV": 0.11}, {"charge": "0", "net_spin_moment_mu_B": 0, "atoms": [{"atom": "N284", "bonds_angstrom": {"H285": 1.005, "H286": 1.009, "Si177": 1.704}, "bond_angles_degrees": [111.1, 117.9, 120.2], "iao_charge": -0.93}, {"atom": "H285", "bonds_angstrom": {"N284": 1.005}, "iao_charge": 0.31}, {"atom": "H286", "bonds_angstrom": {"N284": 1.009}, "iao_charge": 0.32}, {"atom": "Si177", "bonds_angstrom": {"N284": 1.704, "C161": 1.891, "C163": 1.902, "C164": 1.908}, "bond_angles_degrees": [102.9, 107.2, 109.7, 111.4, 112.6, 113.0], "iao_charge": 1.19, "iao_charge_in_the_clean_stack": 0.9}], "new_bonds_angstrom": {"Si177–N284": 1.7, "N284–H285": 1.01, "N284–H286": 1.01}, "largest_move_of_a_host_atom_angstrom": {"within 5 Å": 0.07, "beyond": 0.03}, "included_correction_for_periodic_images_eV": 0.0, "near_atoms_angstrom": {"N284": [0.02, -0.15, 0.18], "H286": [-0.9, -0.02, 0.58], "H285": [0.73, 0.26, 0.76], "Si177": [0.15, -0.09, -1.52], "C161": [-1.56, -0.64, -2.1], "C164": [0.59, 1.65, -2.17], "C163": [1.47, -1.29, -2.19], "N186": [3.0, -0.59, 0.17], "O255": [-3.03, 0.58, 0.04], "O251": [2.02, 2.39, 0.07], "O226": [1.75, -1.63, 2.27], "O263": [-0.52, -0.68, 3.19], "Si174": [-2.84, 0.63, -1.59], "Si169": [-0.69, 2.89, -1.56], "O241": [-2.0, -2.69, 0.19], "Si210": [2.49, -2.06, 0.93], "Si173": [-1.97, -2.4, -1.45], "Si180": [2.28, 2.2, -1.57], "Si176": [1.15, -3.02, -1.57], "Si179": [3.15, -0.77, -1.55], "Si146": [-1.54, -0.6, -4.01], "Si149": [0.6, 1.64, -4.05], "Si148": [1.47, -1.3, -4.06]}}], "hydrogen's_vibrations_in_r²SCAN": {"charge": "0", "stretches_with_only_that_bond's_atoms_moving_per_cm": [{"bond": "N284–H286", "length_angstrom": 1.01, "with_H": {"harmonic": 3571, "anharmonic_fundamental": 3426}, "with_D": {"harmonic": 2609, "anharmonic_fundamental": 2532}}]}, "charges_tried_and_not_held_with_the_passivant": {"r²SCAN": {"+1": "a hole lay in the stack's own filled states, wholly or in part"}}, "run_times": ["r²SCAN relaxation in our DFT code, 5 runs (282 to 283 atoms): 42 to 131 s each on 16 vCPUs (AMD EPYC).", "search of the defect's forms with the learned potential PET-MAD, 3 runs (282 to 285 atoms): 247 to 802 s each on 16 vCPUs (AMD EPYC, Intel Xeon).", "r²SCAN single point with a search for lower states in our DFT code, 4 runs (282 to 283 atoms): 96 to 151 s each on 16 vCPUs (AMD EPYC).", "r²SCAN rough single points on the proposed forms in our DFT code, 5 runs (282 to 285 atoms): 16 to 147 s each on 16 vCPUs (AMD EPYC, Intel Xeon 6975P-C, Intel Xeon Platinum 8488C).", "HSE06 relaxation in our DFT code (283 atoms): 272 s on 16 vCPUs (AMD EPYC).", "HSE06 single point with a search for lower states in our DFT code, 4 runs (283 to 285 atoms): 32 to 38 s each on one H100.", "HSE06 relaxation in our DFT code, 3 runs (282 atoms): 15 to 24 s each on one H200.", "HSE06 single point with a search for lower states in our DFT code, 3 runs (282 atoms): 29 to 41 s each on one H200.", "HISS single point with a search for lower states in our DFT code, 4 runs (282 to 283 atoms): 46 to 56 s each on one H200.", "TASK single point with a search for lower states in our DFT code, 4 runs (282 to 283 atoms): 86 to 167 s each on 16 vCPUs (AMD EPYC).", "r²SCAN relaxation in our DFT code, 12 runs (285 atoms): 10 to 26 s each on one H100.", "relaxations with a learned potential, and not DFT, 3 runs (285 atoms): 8 to 21 s each on one shared H100.", "r²SCAN single point with a search for lower states in our DFT code, 2 runs (285 atoms): 11 to 15 s each on one H100.", "HSE06 relaxation in our DFT code, 3 runs (285 atoms): 14 to 26 s each on one H100.", "HISS single point with a search for lower states in our DFT code, 3 runs (285 atoms): 46 to 68 s each on one H100.", "TASK single point with a search for lower states in our DFT code, 3 runs (285 atoms): 12 to 13 s each on one H100.", "r²SCAN displacements of hydrogen in our DFT code (285 atoms): 315 s on 16 vCPUs (AMD EPYC 9755)."]}